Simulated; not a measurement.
{"formula": "VMn2Ir", "space_group": "Fm-3m", "property": "optical response and colour of a metal", "method": {"name": "r²SCAN", "program": "dft", "known_error": "In our tests on 21 metals, its reflectance near 633 nm missed the measured one by 4 percentage points in the median, but by 19 to 28 in copper, TiN and AuAl₂, and in an earlier test by 38 in VN."}, "notes": ["The spectrum is that of independent particles, without local fields or spin–orbit coupling. The free electrons' damping isn't calculated, but taken as 0.1 eV. The transitions between bands are smeared by 0.1 eV, and their lifetimes, which would smooth peaks and dips, are left out.", "A reflectance is a flat surface's at normal incidence, and the colour is that of its mirror reflection in daylight. They and ε are means over polarisations. The film is free-standing and has that mean ε, and the sunlight is AM1.5G. The sphere is far smaller than the wavelength, and a value for a range is a mean over photon energy.", "These are the figures of the magnetic order that is given, and can change much with that order. The plasma energy and colour can be far off if the moments are false.", "The lowest plasmon is taken as the first energy at which ε₁ rises through zero with an ε₂ under 2, or under 5 if that zero is sharp. The strongest peak of energy loss can lie far higher. Over 8 eV ε₁ often grazes zero, so the plasmon can be many eV wide, and another zero could have counted. Its energy hasn't been tested against measurement.", "The remaining notes are on the crystal's structure and ground state.", "r²SCAN can give a metal moments that are too large, or that the real one lacks, and can choose the wrong order.", "r²SCAN's large moments on Mn made several metals' volumes over 5% too large in our tests."], "values": {"unscreened_plasma_energy_of_free_electrons_eV": 3.03, "lowest_plasmon_eV": 15.47, "interband_onset_eV": null, "reflectance_percent": {"450 nm": 58, "550 nm": 55, "633 nm": 54, "650 nm": 53}, "permittivity_at_633_nm": {"ε1": 21, "ε2": 27}, "interband_ε2": {"0.5 eV": 32, "0.75 eV": 22, "1 eV": 25, "1.25 eV": 21, "1.5 eV": 14, "2 eV": 28, "3 eV": 24, "5 eV": 10}, "colour_CIELAB": {"L*": 79, "a*": 0, "b*": -2, "C*": 2}, "sunlight_absorbed_by_an_opaque_piece_percent": 47, "daylight_through_a_10_nm_film_percent": 14, "absorption_of_a_small_sphere_in_water_um2_per_um3": {"400 to 700 nm": 7.6, "700 to 1350 nm": 3.9}, "mean_interband_ε2_from_800_to_2500_nm": 22}, "structure": {"cell": {"a": 6.038}, "sites": [["V", "4a", 0, 0, 0], ["Mn", "8c", 0.25, 0.25, 0.25], ["Ir", "4b", 0.5, 0.5, 0.5]], "relaxed_in": "r²SCAN", "starting_structure": "a calculated one from the Alexandria database"}, "ground_state": {"method": "r²SCAN", "program": "dft", "energy_above_hull_meV_per_atom": 0, "magnetic_order": "ferrimagnetic"}, "notes_on_the_results": {"notes": ["The mean ε₁ first rises through zero at 0.64 eV, but with an ε₂ of 26 that is too damped to count as a plasmon. The lowest zero that is sharp, or has little loss, is the plasmon at 15.47 eV.", "Up to 8 eV, the mean ε₂ of the transitions between bands has a local peak of 30 at 2.6 eV. It is already over 1 at 0.3 eV, the lowest energy that is looked at, so no onset is given. A clear window, in which it stays under 1 just above the plasmon, is looked for only where the plasmon lies under 5 eV.", "Between 0.5 and 5 eV, a small sphere of it in water absorbs with its most prominent peak at 1.32 eV, where its cross-section for each volume is 5.5 μm² per μm³ and ε is 8.4 + 18i. By 5 eV that cross-section has risen further, to 51. The sphere's plasmon needs ε₁ near −3.5 and a small ε₂."]}, "run_times": {"this_property": ["r²SCAN single point with independent-particle optics (4 atoms, 16×16×16 k-mesh, 71 bands, k·p interpolation between the k-points, spin-polarised): 90 s on 4 vCPUs (Intel Xeon)."]}}